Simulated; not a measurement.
{"formula": "CrNiRhPt", "space_group": "Pmmm", "property": "magnetic ground state among collinear orders", "method": {"name": "r²SCAN", "program": "dft", "known_error": "On metals of V to Ni other than oxides and halides in our tests, it told rightly whether a magnet has a net moment or is an antiferromagnet in 82 of 96, made strong magnets' net moments 14% too large on average, and gave moments to 13 of 22 that have no magnetic order. Its competing phases and elements may have used any of our builds. Put on one zero, their energies agreed within 0.13 meV per atom in nine of ten, but about one magnetic run in fifty ended in another state."}, "notes": ["The moments are spins alone, and a site's is that within a sphere whose radius is about 0.4 of its atom's shortest bond.", "The values with spin–orbit coupling rest on a further run, with no atom moved and the spins started along c. All the others leave it out.", "The polarisation is averaged over about 0.1 eV.", "Moments that are too large can reverse the polarisation's sign, as they do in iron.", "r²SCAN puts the magnetic metals Cr, Fe and Co too low in energy beside many of their compounds, so one that has been made can seem unstable, most of all where that element is among its competing phases.", "In our tests r²SCAN made most magnetic metals' net moments too large, a few by over half. A weak moment can be several times too large, and even a large one may not be real."], "caution": "Some of these results are doubtful; see the notes after them.", "values": {"magnetic_order": "ferrimagnetic", "kind_of_order_is_decided_in_this_method": true, "net_moment_μB_per_formula_unit": 1.45, "magnetisation_T": 0.32, "site_moments_μB": {"Cr": 2.84, "Ni": -0.85, "Rh": -0.53, "Pt": -0.22}, "spin_polarisation_at_fermi_level_percent": 79, "with_spin_orbit": {"sizes_of_spin_moments_μB": {"Cr": 2.83, "Ni": 0.83, "Rh": 0.51, "Pt": 0.22}, "net_spin_moment_μB_per_formula_unit": 1.47}, "without_it_on_the_same_k_points": {"sizes_of_spin_moments_μB": {"Cr": 2.84, "Ni": 0.85, "Rh": 0.53, "Pt": 0.22}, "net_spin_moment_μB_per_formula_unit": 1.45}, "list_of_orders": [{"order": "parallel spins on Cr with Ni and Rh opposed", "energy_meV_per_magnetic_atom": -43}, {"order": "spins opposed in all of the Cr–Cr pairs at 3.64 Å, all at 3.78 Å and all at 3.85 Å", "energy_meV_per_magnetic_atom": -23}, {"order": "parallel spins", "energy_meV_per_magnetic_atom": 0}, {"order": "spins opposed in all of the Cr–Cr pairs at 3.64 Å, all at 3.78 Å and none at 3.85 Å", "energy_meV_per_magnetic_atom": 23}]}, "structure": {"cell": {"a": 3.627, "b": 3.794, "c": 3.855}, "sites": [["Cr", "1a", 0, 0, 0], ["Ni", "1g", 0, 0.5, 0.5], ["Rh", "1f", 0.5, 0.5, 0], ["Pt", "1d", 0.5, 0, 0.5]], "relaxed_in": "r²SCAN", "starting_structure": "a calculated one from the Alexandria database"}, "ground_state": {"method": "r²SCAN", "program": "dft", "energy_above_hull_meV_per_atom": 41}, "notes_on_the_results": {"notes": ["By their coarse meshes of k-points, the list's energies can be several meV off.", "Spins are opposed in all of the Cr–Ni pairs at 2.70 Å and in none of the Cr–Cr pairs at 3.63 Å.", "This is the lowest state found from ten collinear starts. The list's distances and energies, per Cr or Ni atom, are from rougher runs with fewer k-points, on the structure relaxed from parallel spins. With the two compared states relaxed and with the full k-points, the best other state whose large spins aren't parallel lies 17.6 meV per Cr or Ni atom higher. The list leaves out further states, from +25 up."]}}